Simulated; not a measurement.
{"formula": "W3Co3N", "space_group": "Fd-3m", "property": "plasma frequency and Fermi velocity", "method": {"name": "r²SCAN", "program": "The DFT code and BoltzTraP2 26.3.1", "known_error": "In our tests on 28 metals, its plasma frequencies missed the measured ones by 13% in the median and were mostly too high, most of all in the magnets Fe and FeSn, at 1.7 and 2.6 times the measured."}, "notes": ["BoltzTraP2 interpolated the bands from 165 irreducible k-points. The sums over the Fermi surface are at 300 K, without spin–orbit coupling. The plasma frequency is Drude's, unscreened. All electrons are taken to have one mean free path λ, which isn't calculated. Correlations that make electrons heavier are left out.", "These are the figures of the magnetic order that is given, and can change much with that order.", "The remaining notes are on the crystal's structure and ground state.", "r²SCAN can give a metal moments that are too large, or that the real one lacks, and can choose the wrong order.", "r²SCAN puts the magnetic metals Cr, Fe and Co too low in energy beside many of their compounds, so this crystal's energy above the hull may be too high."], "structure": {"origin_choice": 2, "cell": {"a": 10.999}, "sites": [["W", "48f", 0.425, 0.125, 0.125], ["Co", "16c", 0, 0, 0], ["Co", "32e", 0.2054, 0.2054, 0.2054], ["N", "16d", 0.5, 0.5, 0.5]], "relaxed_in": "r²SCAN", "starting_structure": "a calculated one from the Materials Project"}, "values": {"plasma_frequency_eV": 1.77, "rms_fermi_velocity_1e5_m_per_s": 1.57, "resistivity_times_mean_free_path_1e-16_ohm_m2": 26.6, "spin_polarisation_of_current_percent": -3}, "ground_state": {"method": "r²SCAN", "program": "dft", "energy_above_hull_meV_per_atom": 81, "magnetic_order": "ferromagnetic"}, "notes_on_the_results": {"notes": ["The mean plasma frequency is 1.24 eV for the majority spin and 1.27 eV for the minority spin, which add in squares. In these sums the two spins have 0.27 and 0.31 states per eV and atom, with root-mean-square velocities of 1.59 and 1.55 × 10⁵ m/s. With one relaxation time, the current's spin polarisation is 3%, in favour of the minority spin."]}, "run_times": {"this_property": ["r²SCAN single point with band energies, 10 runs (28 atoms, 7×7×7 k-mesh, spin-polarised): from 33 s (bands at 16 k-points) to 2.4 min (bands at 160 k-points) on 16 vCPUs (AMD EPYC), summing to 13 min.", "BoltzTraP2, band interpolation and Boltzmann transport, 4 runs (28 atoms): from 8 s (29 bands, 35 irreducible k-points) to 11 s (29 bands, 165 irreducible k-points) on 4 vCPUs (Intel Xeon), summing to 38 s.", "Together these used 3.6 vCPU-hours."]}}